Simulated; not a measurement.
{"formula": "Nb2C", "space_group": "Pnma", "property": "relaxed structure and ground state", "method": {"name": "r²SCAN+rVV10", "program": "dft", "in_general": "The crystal is relaxed with density functional theory in a plane-wave PAW code, using r²SCAN+rVV10, with spin. That is r²SCAN, a meta-GGA functional, with the nonlocal rVV10 term for dispersion forces. DFT starts from a learned potential's guess (PET-MAD or PET-OMat) where that lies near the starting structure, and from the starting structure too where the guess goes far. A few collinear magnetic orders are tried wherever a moment survives, and the relaxation keeps the starting symmetry unless such an order lowers it. All this is at 0 K, for perfectly ordered crystals, without zero-point energy, spin–orbit coupling or a Hubbard U.", "caveats": ["This is the form with its C ordered in Pnma. Other orderings have been reported."]}, "structure": {"cell": {"a": 10.953, "b": 3.087, "c": 4.966}, "sites": [["Nb", "4c", 0.046, 0.25, 0.2466], ["Nb", "4c", 0.2033, 0.25, 0.7344], ["C", "4c", 0.3757, 0.25, 0.4901]], "relaxed_in": "r²SCAN+rVV10", "starting_structure": "a calculated one from the Materials Project", "before_relaxation": {"space_group": "Pnma", "cell": {"a": 11.036, "b": 3.106, "c": 4.992}, "sites": [["Nb", "4c", 0.0463, 0.25, 0.2464], ["Nb", "4c", 0.203, 0.25, 0.7335], ["C", "4c", 0.3755, 0.25, 0.4896]]}}, "values": {"volume_Å3_per_atom": 13.99, "density_g_per_cm3": 7.83, "formation_energy_eV_per_atom": -0.605, "cohesive_energy_eV_per_atom": 7.69, "band_gap_eV": 0.0, "magnetic_order": "none"}, "notes_on_the_results": {"notes": ["Relaxed Nb₂C: space group Pnma, 12 atoms in the primitive cell, 13.99 Å³ per atom, 7.83 g/cm³", "Neighbours: Nb1 has 3 C (2 at 2.18 and 1 at 2.20 Å) and 12 Nb at 2.97 to 3.15 Å. Nb2 has 3 C (2 at 2.18 and 1 at 2.24 Å) and 12 Nb at 2.97 to 3.15 Å. C has 6 Nb (4 at 2.18, 1 at 2.20 and 1 at 2.24 Å) [CNb₆ octahedron].", "Formation energy: −0.605 eV per atom, from bcc Nb (space group Im-3m) and graphite (space group P6_3/mmc).", "Cohesive energy: 7.69 eV per atom, from free atoms. The elements' own are Nb 6.77, C 7.71. The calculated values leave out spin–orbit coupling, which lowers the cohesive energy of this crystal by 0.05 eV per atom, to 7.64. That estimate has only the changes in the elements' own cohesive energies.", "Magnetism: no moments. No lower state came from starting with parallel spins.", "Band gap (r²SCAN+rVV10): none, so it is a metal. Its electrons could fill whole bands, but these overlap the next by at least 0.71 eV. The density of states at the Fermi level, averaged over about 0.1 eV, is 0.20 per eV per atom."]}, "run_times": {"this_calculation": ["r²SCAN+rVV10 single point, 2 runs (12 atoms): 13 s (216 k-points, light settings) and 21 s (64 k-points, spin-polarised) on 4 vCPUs (Intel Xeon).", "r²SCAN+rVV10 single point, 3 runs (12 atoms): from 7 s (216 k-points, spin-polarised, light settings) to 10 s (480 k-points) on 16 vCPUs (AMD EPYC), summing to 27 s.", "r²SCAN+rVV10 relaxation (12 atoms, 240 k-points, 6 steps): 15 s on 16 vCPUs (AMD EPYC).", "r²SCAN+rVV10 single point with band energies (12 atoms, 264 k-points, bands at 246 k-points): 7 s on 16 vCPUs (AMD EPYC).", "Together these used 15 vCPU-minutes."]}}